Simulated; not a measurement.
{"formula": "CdIn4As4S", "space_group": "R3m", "property": "point defect", "of": {"defect": "Mg on In's site", "site": ["In", "3a", 0, 0, 0.3983]}, "method": {"name": "HSE06 supercell at one k-point, with the atoms held where r²SCAN+rVV10 left them after a search in PBEsol, and corrected for its size", "program": "VASP 6.6.1, with our DFT code for the band gap and the permittivities, and pydefect 0.10.1 for the correction", "known_error": "Only two deep acceptors' levels were checked, which were 0.06 and 0.13 eV deeper than measured."}, "notes": ["Only the nearest neighbours are listed, so longer bonds may be left out.", "A shallow level's depth isn't the hybrid's own, since the model takes its mass and permittivity from the study in r²SCAN."], "caution": "Some of these results are doubtful; see the notes after them.", "structure": {"cell": {"a": 4.275, "c": 52.262}, "sites": [["Cd", "3a", 0, 0, 0], ["In", "3a", 0, 0, 0.1996], ["In", "3a", 0, 0, 0.3983], ["In", "3a", 0, 0, 0.6003], ["In", "3a", 0, 0, 0.7988], ["As", "3a", 0, 0, 0.1489], ["As", "3a", 0, 0, 0.5496], ["As", "3a", 0, 0, 0.7481], ["As", "3a", 0, 0, 0.9504], ["S", "3a", 0, 0, 0.3504]], "relaxed_in": "r²SCAN+rVV10", "starting_structure": "a calculated one from the Materials Project"}, "values": {"host_band_gap_eV": 0.47, "stable_charges": [0, -1], "transition_levels": [{"charges": "0/-1", "above_valence_band_eV": 0.04, "below_conduction_band_eV": 0.44, "kind": "shallow acceptor"}]}, "ground_state": {"method": "r²SCAN+rVV10", "program": "our DFT code", "energy_above_hull_meV_per_atom": 13, "magnetic_order": "none"}, "notes_on_the_results": {"notes": ["Charges from +1 to −1 were calculated, in a supercell of 70 atoms whose images lie 11.3 Å apart. There, at one mean-value k-point, away from Γ, VASP relaxed twelve defect structures with PBEsol, and then, with r²SCAN+rVV10, the best at each charge that the defect held. A relaxation stops, often at its first step in the second functional, once it is predicted to gain under 4 meV more in the first or 8 meV in the second, and that gain is counted. One that runs out of steps may have up to 50 meV left. The size correction (after Kumagai and Oba) uses a static permittivity of 12.6 to 12.9 by axis, from our DFT code's perturbation theory with r²SCAN. That functional gives this crystal a direct gap of only 0.19 eV, so the permittivity is a rough one, from a coarse k-mesh that avoids the points of high symmetry. Of three sites it is on the one that is lowest at a charge of −1, by 0.52 and 0.71 eV in PBEsol. Its other charges were started only there, and on another site its levels may differ. Of the four sites that In has, only three were calculated.", "VASP then ran HSE06 on two of the defect's structures and on the perfect cell, with the atoms held. Those are the states that were stable in r²SCAN or might become so, and the hybrid hasn't tested any other charge. The valence-band top is the perfect cell's highest level, moved by r²SCAN's step from its k-point to the true top, and the gap of 0.5 eV is HSE06's by our DFT code.", "As the Fermi level rises through the gap, the defect's charge goes from 0 to −1. (0/−1) is shallow: no deeper state of its hole was found, and a hydrogen-like model with a calculated band mass of 0.44 free-electron masses binds it by roughly 0.036 eV. No positive state was found to be stable in the gap.", "Counting from the valence-band top, the study from r²SCAN+rVV10's energies, in the same gap, has (0/−1) shallow, about 0.036 eV from the valence-band top by a hydrogen-like model.", "At a charge of −1, it has 1 S at 2.39 Å and 3 As at 2.57 Å, where In had 1 S at 2.51 Å and 3 As at 2.61 Å.", "In HSE06 some of the charge is in a band at a charge of 0, so that state is left out.", "These further numbers aren't settled. A state at a charge of 0 isn't counted, since some of the charge is in a band. If it is counted, then by HSE06's own states, at 0 and −1, (0/−1) lies 0.05 eV inside the valence band. The energy of so spread a hole depends on the cell. At its one k-point, the perfect crystal's highest filled level lies 0.20 eV below the valence-band top, and the hole gains up to 0.07 eV by exchange with itself.", "The remaining notes are on the crystal's structure and ground state.", "In r²SCAN+rVV10, a gap as narrow as this crystal's is often half the real one, or less."]}, "run_times": {"this_property": ["Our DFT code, r²SCAN single point, 2 runs (10 atoms): 8 s (49 k-points) and 16 s (169 k-points) on 4 vCPUs (AMD EPYC).", "Our DFT code, r²SCAN single point with band energies, 4 runs (10 atoms, 100 k-points): from 12 s (bands at 8 k-points) to 32 s (bands at 55 k-points) on 4 vCPUs, summing to 70 s.", "Our DFT code, HSE06 single point (10 atoms, 64 k-points): 59 s on 16 vCPUs (AMD EPYC).", "Our DFT code, HSE06 single point with band energies (10 atoms, 64 k-points, bands at 3 k-points): 1.8 min on 16 vCPUs (AMD EPYC).", "Our DFT code, r²SCAN DFPT permittivity and Born charges with their ground state (10 atoms, 25 k-points): 3.0 min on 4 vCPUs (AMD EPYC 9R45).", "Our DFT code, r²SCAN DFPT Γ-point phonons with their ground state (10 atoms, 25 k-points): 42 min on 4 vCPUs (Intel Xeon 6975P-C).", "pydefect, finite-size charge corrections, 12 runs: 2 to 3 s each on 4 vCPUs (AMD EPYC), summing to 28 s.", "Its runs, timed or not, include those on the perfect crystal, and the semilocal search for the defect's structures."]}}